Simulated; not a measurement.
{"formula": "Mg3Rh2In", "space_group": "Cmmm", "property": "relaxed structure and formation energy", "method": {"name": "r²SCAN", "program": "dft", "known_error": "On alloys and other crystals with few anions or none in our tests, it missed measured formation enthalpies by 0.05 eV per atom and volumes by 1.5% on average. Its competing phases and elements may have used any of our builds. Put on one zero, their energies agreed within 0.13 meV per atom in nine of ten, but about one magnetic run in fifty ended in another state."}, "notes": ["A learned potential took the relaxation's first steps, and DFT finished it. No distortion of lower symmetry was looked for, except any that an order of spins or orbitals brings, so the crystal may be unstable against one.", "The hull is built from a list of measured and predicted phases of these elements, in the same method. Most of those were relaxed by a learned potential and then loosely by DFT, which in a few left the potential's cell as it was.", "In our tests the cohesive energies of 22 transition metals missed by 0.4 eV per atom on average, and a compound carries its elements' errors in proportion.", "The states at the Fermi level are averaged over about 0.1 eV.", "A label such as Mg1 counts that element's sites, in the structure's order.", "The formation energy is relative to hcp Mg, fcc Rh and tetragonal In.", "Our list of phases has no other structure of this formula, so none was compared."], "values": {"formation_energy_eV_per_atom": -0.385, "energy_above_hull_meV_per_atom": 86, "cohesive_energy_eV_per_atom": 3.45, "band_gap_eV": 0.0, "states_at_fermi_level_per_eV_per_atom": 0.4, "unenhanced_sommerfeld_coefficient_mJ_per_K2_per_mol_of_atoms": 0.94, "density_g_per_cm3": 6.42, "volume_Å3_per_atom": 16.96, "magnetic_order": "none", "dimensions_of_bonding": 3, "is_polar": false, "nearest_neighbours_Å": {"Rh–In": 2.7, "Mg–Rh": 2.73, "Mg–In": 2.79}, "neighbours": {"Mg1": "4 In at 2.79 Å, 6 Mg (4 at 3.02 and 2 at 3.26 Å) and 4 Rh at 3.12 Å", "Mg2": "6 Rh (2 at 2.73 and 4 at 2.82 Å) and 6 Mg (2 at 2.90, 2 at 3.02 and 2 at 3.26 Å)", "Rh": "2 In at 2.70 Å and 8 Mg (2 at 2.73, 4 at 2.82 and 2 at 3.12 Å)", "In": "4 Rh at 2.70 Å and 4 Mg at 2.79 Å"}, "shortest_distances_of_other_pairs_Å": {"Rh–Rh": 3.26, "In–In": 3.26}, "lowest_mixture_of_other_formulas": [{"formula": "Mg2Rh", "space_group": "I4/mmm", "share_of_atoms": 0.5, "formation_energy_eV_per_atom": -0.429, "structure_is_from": "the Materials Project"}, {"formula": "MgRhIn", "space_group": "P4_2/mmc", "share_of_atoms": 0.5, "formation_energy_eV_per_atom": -0.513, "structure_is_from": "Alexandria"}], "energy_above_that_mixture_meV_per_atom": 86}, "structure": {"cell": {"a": 4.535, "b": 13.76, "c": 3.262}, "sites": [["Mg", "2a", 0, 0, 0], ["Mg", "4j", 0, 0.1844, 0.5], ["Rh", "4i", 0, 0.3439, 0], ["In", "2c", 0.5, 0, 0.5]], "relaxed_in": "r²SCAN", "before_relaxation": {"source": "a calculated one from the Alexandria database", "space_group": "Cmmm", "cell": {"a": 4.551, "b": 13.886, "c": 3.301}, "sites": [["Mg", "2a", 0, 0, 0], ["Mg", "4j", 0, 0.1845, 0.5], ["Rh", "4i", 0, 0.3441, 0], ["In", "2c", 0.5, 0, 0.5]]}}, "notes_on_the_results": {"notes": ["No lower state came from starting with parallel or opposed spins. The first, coarse run had moments, which died in the relaxation."]}, "run_times": {"relaxation_and_ground_state": ["The learned potential PET-MAD, first guess at the structure, which DFT may not use (6 atoms): 11 s on 4 vCPUs (Intel Xeon).", "r²SCAN single point, 11 runs: from 6 s (6 atoms, 105 k-points, spin-polarised) to 17 s (12 atoms, 160 k-points, spin-polarised, light settings) on 4 vCPUs (AMD EPYC), summing to 2.1 min.", "r²SCAN relaxation, 3 runs (6 atoms): from 9 s (384 k-points, spin-polarised, 5 steps) to 18 s (864 k-points, 6 steps) on 16 vCPUs, summing to 36 s.", "r²SCAN single point with band energies (6 atoms, 432 k-points, bands at 358 k-points): 8 s on 16 vCPUs (Intel Xeon).", "Together these used 21 vCPU-minutes."]}}